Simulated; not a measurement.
{"formula": "Sc2TiRh5Si2", "space_group": "P4/mbm", "property": "plasma frequency and Fermi velocity", "method": {"name": "r²SCAN", "program": "The DFT code and BoltzTraP2 26.3.1", "known_error": "In our tests on 28 metals, its plasma frequencies missed the measured ones by 13% in the median and were mostly too high, most of all in the magnets Fe and FeSn, at 1.7 and 2.6 times the measured."}, "notes": ["BoltzTraP2 interpolated the bands from 1188 irreducible k-points. The sums over the Fermi surface are at 300 K, without spin–orbit coupling. The plasma frequency is Drude's, unscreened. All electrons are taken to have one mean free path λ, which isn't calculated. Correlations that make electrons heavier are left out."], "caution": "Some of these results are doubtful; see the notes after them.", "values": {"plasma_frequency_eV": 4.06, "rms_fermi_velocity_1e5_m_per_s": 4.75, "resistivity_times_mean_free_path_1e-16_ohm_m2": 15.4, "lowest_plasma_frequency_eV": 1.58, "highest_plasma_frequency_eV": 6.68, "resistivity_times_mean_free_path_along_best_axis_1e-16_ohm_m2": 6.02, "resistivity_times_mean_free_path_along_worst_axis_1e-16_ohm_m2": 70.2}, "structure": {"cell": {"a": 9.368, "c": 3.45}, "sites": [["Sc", "4g", 0.1721, 0.6721, 0], ["Ti", "2a", 0, 0, 0], ["Rh", "2c", 0, 0.5, 0.5], ["Rh", "8j", 0.0704, 0.2081, 0.5], ["Si", "4g", 0.3736, 0.8736, 0]], "relaxed_in": "r²SCAN", "starting_structure": "a calculated one from the Alexandria database"}, "ground_state": {"method": "r²SCAN", "program": "dft", "energy_above_hull_meV_per_atom": 26, "magnetic_order": "none"}, "notes_on_the_results": {"notes": ["The plasma frequency is 1.58 eV in the ab plane and 6.68 along c, with a root mean square of 4.06. On their own k-mesh, these sums have 0.42 states per eV and atom at the Fermi level.", "The resistivity times λ is 70.2 × 10⁻¹⁶ Ω m² in the ab plane and 6.02 along c, with a harmonic mean of 15.4.", "Its free electrons move almost only along one direction. Such a metal often opens a gap by a Peierls distortion, which needs a larger cell or less symmetry than the relaxation allows."]}, "run_times": {"this_property": ["r²SCAN single point with band energies, 10 runs (20 atoms, 144 k-points): from 11 s (bands at 40 k-points) to 49 s (bands at 594 k-points) on 16 vCPUs, summing to 5.6 min.", "BoltzTraP2, band interpolation and Boltzmann transport, 5 runs (20 atoms, 14 bands): from 3 s (40 irreducible k-points) to 14 s (1,188 irreducible k-points) on 4 vCPUs (AMD EPYC), summing to 32 s.", "Together these used 92 vCPU-minutes."]}}